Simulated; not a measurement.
{"formula": "AgMn2S4", "space_group": "P2/m", "property": "relaxed structure and formation energy", "method": {"name": "r²SCAN", "program": "dft", "known_error": "On magnetic metals in our tests, it missed measured formation enthalpies by 0.08 eV per atom and volumes by 2% on average. Its competing phases and elements may have used any of our builds. Put on one zero, their energies agreed within 0.13 meV per atom in nine of ten, but about one magnetic run in fifty ended in another state."}, "notes": ["The hull is built from a list of measured and predicted phases of these elements, in the same method. Most of those were relaxed by a learned potential and then loosely by DFT, which in a few left the potential's cell as it was.", "In our tests the cohesive energies of 22 transition metals missed by 0.4 eV per atom on average, and a compound carries its elements' errors in proportion.", "The states at the Fermi level are averaged over about 0.1 eV.", "A label such as Mn1 counts that element's sites, in the structure's order.", "The formation energy is relative to fcc Ag, antiferromagnetic δ-Mn (lower in r²SCAN than its usual form) and orthorhombic S₈.", "Without a U, r²SCAN can turn an insulating sulfide or selenide with moments into a metal, as r²SCAN did GaV₄S₈ in our tests, though most such metals had no gap in HSE06 either.", "r²SCAN can give a metal moments that are too large, or that the real one lacks, and can choose the wrong order."], "caution": "Some of these results are doubtful; see the notes after them.", "structure": {"cell": {"a": 6.068, "b": 3.459, "c": 6.624, "beta": 105.03}, "sites": [["Ag", "1b", 0, 0.5, 0], ["Mn", "1c", 0, 0, 0.5], ["Mn", "1h", 0.5, 0.5, 0.5], ["S", "2m", 0.2666, 0, 0.2928], ["S", "2n", 0.2127, 0.5, 0.7084]], "relaxed_in": "r²SCAN", "before_relaxation": {"source": "a calculated one from the Alexandria database", "space_group": "P2/m", "cell": {"a": 5.804, "b": 3.357, "c": 6.943, "beta": 100.98}, "sites": [["Ag", "1a", 0, 0, 0], ["Mn", "1c", 0, 0, 0.5], ["Mn", "1h", 0.5, 0.5, 0.5], ["S", "2m", 0.291, 0, 0.3094], ["S", "2n", 0.2093, 0.5, 0.6946]]}}, "values": {"formation_energy_eV_per_atom": -0.68, "energy_above_hull_meV_per_atom": 17, "cohesive_energy_eV_per_atom": 3.7, "band_gap_eV": 0.0, "states_at_fermi_level_per_eV_per_atom": 0.29, "unenhanced_sommerfeld_coefficient_mJ_per_K2_per_mol_of_atoms": 0.69, "density_g_per_cm3": 4.28, "volume_Å3_per_atom": 19.18, "magnetic_order": "ferromagnetic", "kind_of_order_is_decided_in_this_method": true, "net_moment_μB_per_formula_unit": 7.0, "dimensions_of_bonding": 3, "is_polar": false, "nearest_neighbours_Å": {"Mn–S": 2.37, "Ag–S": 2.59}, "neighbours": {"Ag": "6 S (2 at 2.59 and 4 at 2.78 Å) [AgS₆ octahedron, angles 77 to 103°]", "Mn1": "6 S (4 at 2.37 and 2 at 2.38 Å) [MnS₆ octahedron, angles 87 to 93°]", "Mn2": "6 S (4 at 2.42 and 2 at 2.49 Å) [MnS₆ octahedron, angles 86 to 94°]", "S1": "3 Mn (1 at 2.38 and 2 at 2.42 Å) and 2 Ag at 2.78 Å", "S2": "3 Mn (2 at 2.37 and 1 at 2.49 Å) and 1 Ag at 2.59 Å"}, "shortest_distances_of_other_pairs_Å": {"Ag–Ag": 3.46, "Mn–Mn": 3.46, "Ag–Mn": 3.74}, "lowest_mixture_of_other_formulas": [{"formula": "MnS2", "space_group": "P-3m1", "share_of_atoms": 0.643, "formation_energy_eV_per_atom": -0.782, "structure_is_by_analogy": true}, {"formula": "Ag2S", "space_group": "Cmcm", "share_of_atoms": 0.214, "formation_energy_eV_per_atom": -0.125, "structure_is_from": "the Materials Project"}, {"formula": "MnS", "space_group": "F-43m", "share_of_atoms": 0.143, "formation_energy_eV_per_atom": -1.12, "structure_is_from": "the Materials Project"}], "energy_above_that_mixture_meV_per_atom": 10}, "notes_on_the_results": {"notes": ["DFT reaches this structure both by itself and after a learned potential has taken the relaxation's first steps. No distortion of lower symmetry was looked for, except any that an order of spins or orbitals brings, so the crystal may be unstable against one.", "Through its 6 S, Ag shares edges with 2 Ag and 6 Mn, and corners with 6 Mn. Through its 6 S, Mn1 shares edges with 4 Ag and 6 Mn. Through its 6 S, Mn2 shares edges with 2 Ag and 6 Mn, and corners with 6 Ag.", "The crystal lies 17 meV per atom above another structure of this formula, one built by analogy with a form of AgCr₂S₄, in space group Fd-3m. That structure has a formation energy of −0.697 eV per atom and 19.0 Å³ per atom, and is listed with 14 atoms in its primitive cell. On its own mesh of k-points, that structure's gap is zero in r²SCAN (a full calculation may find another magnetic order, and a gap that differs by about 1 eV).", "The MnS in the mixture lies 45 meV per atom below its usual form, which is in space group Fm-3m (COD 9008675).", "Its electrons could fill whole bands, but these overlap the next by at least 1.26 eV."]}, "run_times": {"relaxation_and_ground_state": ["The learned potential PET-OMat, first guess at the structure, which DFT may not use (7 atoms): 9 s on 4 vCPUs (AMD EPYC).", "r²SCAN single point, 7 runs (7 atoms, spin-polarised): from 8 s (60 k-points) to 20 s (320 k-points, light settings) on 4 vCPUs (AMD EPYC), summing to 1.8 min.", "r²SCAN single point, 41 runs (spin-polarised): from 7 s (7 atoms, 336 k-points, light settings) to 40 s (14 atoms, 336 k-points) on 16 vCPUs, summing to 11 min.", "r²SCAN relaxation, 19 runs (spin-polarised): from 7 s (7 atoms, 120 k-points, 3 steps) to 1.7 min (14 atoms, 144 k-points, 19 steps) on 16 vCPUs (AMD EPYC), summing to 12 min.", "r²SCAN single point with band energies, 3 runs (7 atoms, 672 k-points, spin-polarised): from 26 s (bands at 60 k-points) to 46 s (bands at 409 k-points) on 16 vCPUs, summing to 1.8 min.", "Together these used 6.7 vCPU-hours."]}}